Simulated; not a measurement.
{"formula": "Ba3Bi2FeO9", "space_group": "P-3m1", "property": "orbital make-up of the electronic states", "method": {"name": "r²SCAN+U (U = 2.5 eV on Fe), with Löwdin's projections of the states", "program": "our DFT code", "known_error": "In our tests on eleven compounds of Cr to Ni, VASP's U, which acts on other orbitals than our DFT code's, gave the d states 1 to 9 points more of the valence edge, in one made the lowest empty state another band's, and moved the d states' centre up by up to 0.4 eV and the anion's p down by up to 0.6 in the five where those were compared, while another choice of orbitals often changes a share by 10 to 60% of itself."}, "notes": ["Our DFT code projects the states on free atoms' orbitals, made orthogonal by Löwdin's method, and our own script averages over energy, so counts and shares are approximate.", "A shell's centre is the mean energy of the middle 80% of its filled states, over all its element's atoms, and its marks are the means around their 10% and 90% points. Its count includes its share of the bonds, so a formally empty shell has one too.", "What a shell has below the lowest energy that is counted, as in the 2s bands of N, O and F, is left out, so its count can be short.", "Energies are from the Fermi level, and states are counted down to −12 eV, or −17 for Ba 5p and Bi 6s. A shell may have gaps between its marks, so its centre is a mean and needn't be a level. Weight in a distant band can pull a mark far out, and the centre too.", "The U lowers the filled states of the shell that it acts on and raises the empty ones, so these figures depend on its size.", "Densities of states are of both spins, and are converged to about 5%, except beside narrow peaks and in dips. Those at the Fermi level are averaged over about 0.1 eV, so beside a steep edge they take in its tail.", "The rest of the states lies in shells that aren't named, such as most elements' outer s, or in no orbital, as between the atoms. Most metals' empty p shells aren't projected on, so their neighbours' counts and shares take in part of that weight.", "The empty d shell of Ba is projected on for the shares, and not for the counts.", "The d shell of Ba is wide enough to take in part of the neighbours' states, so its weight at the Fermi level can be too high.", "These states are calculated without spin–orbit coupling, which would split Ba 5p and Bi 6p.", "The remaining notes are on the crystal's structure and ground state.", "A non-collinear magnetic order, of which none was calculated, may be lower.", "r²SCAN+U can choose the wrong magnetic order, or give one to a crystal that really has none."], "caution": "The crystal's structure or ground state is in some doubt; see the notes after the results.", "structure": {"cell": {"a": 5.947, "c": 7.312}, "sites": [["Ba", "1a", 0, 0, 0], ["Ba", "2d", "1/3", "2/3", 0.3386], ["Bi", "2d", "1/3", "2/3", 0.8208], ["Fe", "1b", 0, 0, 0.5], ["O", "3e", 0.5, 0, 0], ["O", "6i", 0.1606, 0.8394, 0.6595]], "relaxed_in": "r²SCAN+U (U = 2.5 eV on Fe)", "starting_structure": "a calculated one from the Alexandria database"}, "values": {"filled_shells": {"Ba 5p": {"electrons_per_atom": 5.9, "centre_eV": -12.01, "lower_mark_eV": -12.2, "upper_mark_eV": -11.5}, "Bi 6s": {"electrons_per_atom": 1.2, "centre_eV": -9.47, "lower_mark_eV": -11.3, "upper_mark_eV": -1.9}, "Bi 6p": {"electrons_per_atom": 1.1, "centre_eV": -5.25, "lower_mark_eV": -7.1, "upper_mark_eV": -2.8}, "Fe 3d": {"electrons_per_atom": 5.6, "centre_eV": -6.62, "lower_mark_eV": -7.5, "upper_mark_eV": -2.8}, "O 2p": {"electrons_per_atom": 5.1, "centre_eV": -3.08, "lower_mark_eV": -6.0, "upper_mark_eV": -1.8}}, "states_at_the_fermi_level_per_eV_per_atom": 0.077, "mean_states_per_eV_per_atom_in_ranges_from_the_fermi_level": {"−1.5 to 0 eV": 0.073, "−0.3 to 0 eV": 0.076, "0 to 0.3 eV": 0.072, "0 to 1.5 eV": 0.099}, "shares_at_the_fermi_level_percent": {"O 2p": 55, "Bi 6s": 24, "Fe 3d": 11, "Bi 6p": 4, "the rest": 7}, "states_at_the_fermi_level_per_eV_per_atom_of_its_element": {"Ba 5d": 0.001, "Bi 6s": 0.14, "Bi 6p": 0.02, "Fe 3d": 0.12, "O 2p": 0.07}}, "ground_state": {"method": "r²SCAN+U", "program": "our DFT code", "energy_above_hull_meV_per_atom": 12, "magnetic_order": "antiferromagnetic"}, "notes_on_the_results": {"notes": ["Within 1.5 eV of the Fermi level the density of states, per eV and atom and averaged over about 0.1 eV, is highest (0.44) at the lower end of that range. Within 1.5 eV of the Fermi level it is lowest (0.030) at −1.05 eV.", "The remaining notes are on the crystal's structure and ground state.", "In its magnetic order, a distortion shifts atoms by up to 0.01 Å, which is averaged out in the structure that is given.", "The electrons with a U may settle in several states, and this is the lowest that a search found in this cell.", "The crystal comes out as a metal with its U, which suits insulators: a U favours moments, and an order of charges or orbitals that would open a gap can be missed."]}, "run_times": {"this_property": ["Our DFT code, r²SCAN+U single point with density of states, 2 runs (30 atoms, 120 k-points, 693-point k-mesh for the density of states, spin-polarised): 4.3 to 5.0 min each on 16 vCPUs (AMD EPYC).", "Of these, the runs added for the analysis of the shells (methods run: r²SCAN+U) used 79 vCPU-minutes.", "Of these, the runs added for the analysis of the Fermi level (methods run: r²SCAN+U) used 69 vCPU-minutes.", "A calculation may also rest on runs that weren't added for it."]}}